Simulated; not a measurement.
{"formula": "Ba2Zn3Al5", "space_group": "P-4m2", "property": "orbital make-up of the electronic states", "method": {"name": "r²SCAN, with Löwdin's projections of the states", "program": "our DFT code", "known_error": "In our tests on 61 crystals, our DFT code and VASP agreed within 0.05 eV on a centre and 1 point on a share nine times in ten, but another choice of orbitals often changes a share by 10 to 60% of itself, and typically moves a centre by 0.1 eV, or by 0.3 for an early metal's d and 0.7 for a metal's p."}, "notes": ["Our DFT code projects the states on free atoms' orbitals, made orthogonal by Löwdin's method, and our own script averages over energy, so counts and shares are approximate.", "A shell's centre is the mean energy of the middle 80% of its filled states, over all its element's atoms, and its marks are the means around their 10% and 90% points. Its count includes its share of the bonds, so a formally empty shell has one too.", "In our tests against measurement (in arXiv:1505.05245 and arXiv:2007.11150), r²SCAN put the d states of Zn and Cd 1.6 to 3.2 eV too high.", "Energies are from the Fermi level, and states are counted down to −17 eV. A shell may have gaps between its marks, so its centre is a mean and needn't be a level. Weight in a distant band can pull a mark far out, and the centre too.", "Densities of states are of both spins, and are converged to about 5%, except beside narrow peaks and in dips. Those at the Fermi level are averaged over about 0.1 eV, so beside a steep edge they take in its tail.", "The rest of the states lies in shells that aren't named, such as most elements' outer s, or in no orbital, as between the atoms. Most metals' empty p shells aren't projected on, so their neighbours' counts and shares take in part of that weight.", "The empty d shell of Ba is projected on for the shares, and not for the counts.", "The d shell of Ba is wide enough to take in part of the neighbours' states, so its weight at the Fermi level can be too high.", "These states are calculated without spin–orbit coupling, which would split Ba 5p."], "structure": {"cell": {"a": 4.5, "c": 11.233}, "sites": [["Ba", "2g", 0, 0.5, 0.2467], ["Zn", "1a", 0, 0, 0], ["Zn", "2g", 0, 0.5, 0.8768], ["Al", "1b", 0.5, 0.5, 0], ["Al", "1c", 0.5, 0.5, 0.5], ["Al", "1d", 0, 0, 0.5], ["Al", "2g", 0, 0.5, 0.6368]], "relaxed_in": "r²SCAN", "starting_structure": "a calculated one from the Alexandria database"}, "values": {"filled_shells": {"Ba 5p": {"electrons_per_atom": 5.9, "centre_eV": -13.31, "lower_mark_eV": -13.5, "upper_mark_eV": -12.3}, "Zn 3d": {"electrons_per_atom": 10.0, "centre_eV": -7.28, "lower_mark_eV": -7.6, "upper_mark_eV": -6.9}, "Al 3p": {"electrons_per_atom": 2.6, "centre_eV": -2.59, "lower_mark_eV": -7.1, "upper_mark_eV": -0.5}}, "states_at_the_fermi_level_per_eV_per_atom": 0.45, "mean_states_per_eV_per_atom_in_ranges_from_the_fermi_level": {"−1.5 to 0 eV": 0.48, "−0.3 to 0 eV": 0.54, "0 to 0.3 eV": 0.38, "0 to 1.5 eV": 0.31}, "shares_at_the_fermi_level_percent": {"Al 3p": 42, "Ba 5d": 31, "Zn 3d": 1, "the rest": 27}, "states_at_the_fermi_level_per_eV_per_atom_of_its_element": {"Ba 5d": 0.69, "Zn 3d": 0.011, "Al 3p": 0.38}}, "ground_state": {"method": "r²SCAN", "program": "our DFT code", "energy_above_hull_meV_per_atom": 30, "magnetic_order": "none"}, "notes_on_the_results": {"notes": ["Within 1.5 eV of the Fermi level the density of states, per eV and atom and averaged over about 0.1 eV, is highest (0.62) at −0.80 eV. It stays above half of that from −2.68 to +0.38 eV, which reaches beyond those 1.5 eV. Within 1.5 eV of the Fermi level it is lowest (0.21) at +0.95 eV.", "The remaining notes are on the crystal's structure and ground state.", "Another structure of this formula, one from Alexandria in space group Ibam, lies 16 meV per atom below the crystal."]}, "run_times": {"this_property": ["Our DFT code, r²SCAN single point with density of states, 2 runs (10 atoms, 256 k-points, 1,350-point k-mesh for the density of states): 23 to 56 s each on 16 vCPUs.", "Of these, the runs added for the analysis of the shells (methods run: r²SCAN) used 6.1 vCPU-minutes.", "Of these, the runs added for the analysis of the Fermi level (methods run: r²SCAN) used 15 vCPU-minutes.", "A calculation may also rest on runs that weren't added for it."]}}